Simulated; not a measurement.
{"formula": "Ba2TiAs3", "space_group": "Cmcm", "property": "magnetic ground state among collinear orders", "method": {"name": "r²SCAN+rVV10", "program": "dft", "known_error": "On metals with no moment on V to Ni or in an f shell in our tests, it told rightly whether a magnet has a net moment or is an antiferromagnet in 4 of 7, gave moments to 7 of 18 that have no magnetic order, and made weak magnets' moments several times too large. Its competing phases and elements may have used any of our builds. Put on one zero, their energies agreed within 0.13 meV per atom in nine of ten, but about one magnetic run in fifty ended in another state."}, "notes": ["The moments are spins alone, and a site's is that within a sphere whose radius is about 0.4 of its atom's shortest bond."], "caution": "Some of these results are doubtful; see the notes after them.", "values": {"magnetic_order": "antiferromagnetic", "kind_of_order_is_decided_in_this_method": false, "net_moment_μB_per_formula_unit": 0.0, "site_moments_μB": {"Ti": [0.12, -0.12]}, "list_of_orders": [{"order": "the ground state's order (spins opposed in all of the Ti–Ti pairs at 7.52 Å)", "energy_meV_per_magnetic_atom": -5.4}, {"order": "no moments", "energy_meV_per_magnetic_atom": 0}]}, "structure": {"cell": {"a": 12.637, "b": 9.186, "c": 5.845}, "sites": [["Ba", "8g", 0.1482, 0.1673, 0.25], ["Ti", "4c", 0, 0.5952, 0.25], ["As", "4c", 0, 0.8584, 0.25], ["As", "8e", 0.3491, 0, 0]], "relaxed_in": "r²SCAN+rVV10", "starting_structure": "a calculated one from the Alexandria database"}, "ground_state": {"method": "r²SCAN+rVV10", "program": "dft", "energy_above_hull_meV_per_atom": 0}, "notes_on_the_results": {"notes": ["By their coarse meshes of k-points, the list's energies can be several meV off.", "The magnetic order is undecided, since the lowest states are too close to rank with confidence. The values are for one of them. Spins are parallel out to 5.85 Å, and opposed in all of the Ti–Ti pairs at 7.52 Å and in all at 7.81 Å. The spins form alternating (100) layers, 6.3 Å apart. Only some starts reach its moments, and DFT often gives such a metal moments that the real one lacks, so this one's may not be real.", "This is the lowest state found from eight collinear starts. The list's distances and energies, per Ti, are from rougher runs with fewer k-points, on the structure relaxed from parallel spins. With the two compared states relaxed and with the full k-points, this state lies 1.0 meV per Ti below the state without moments."]}}